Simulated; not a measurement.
{"formula": "BeCoSi2O6", "space_group": "Ibam", "property": "refractive index and optical absorption", "method": {"name": "r²SCAN+U by independent particles, moved to HSE06's gap, without excitons, local fields, phonons or spin–orbit coupling", "program": "dft", "known_error": "We have no test on magnets, and in our tests on 54 other crystals with direct gaps over 1.2 eV, it missed the refractive index measured below the gap by 3% on average."}, "notes": ["In a magnet one shift for all transitions is crude, and those within an ion's own shell, which colour many such crystals, are missing.", "The onsets share the error of HSE06's gap. In our tests on 44 magnetic insulators of 3d metals, HSE06 missed the measured gap, mostly an edge of absorption, by 0.7 eV on average, and was usually too wide.", "Coordinates of k are in the reciprocal axes of the conventional cell.", "The remaining notes are on the crystal's structure and ground state.", "In our tests on oxides, the gap in r²SCAN with a U missed measured ones by 0.5 eV on average, and was about as often too wide as too narrow.", "r²SCAN+U can choose the wrong magnetic order, or give one to a crystal that really has none."], "structure": {"cell": {"a": 5.194, "b": 10.642, "c": 8.894}, "sites": [["Be", "4a", 0, 0, 0.25], ["Co", "4b", 0.5, 0, 0.25], ["Si", "8j", 0.2281, 0.1652, 0], ["O", "8j", 0.0175, 0.2769, 0], ["O", "16k", 0.2039, 0.0809, 0.1504]], "relaxed_in": "r²SCAN+U (U = 2.3 eV on Co)", "starting_structure": "a calculated one from the Alexandria database"}, "values": {"refractive_index_at_long_wavelengths": 1.58, "electronic_permittivity": 2.51, "refractive_index_at_589_nm": 1.6, "refractive_index_at_589_nm_by_polarisation": {"along a": 1.62, "along b": 1.58, "along c": 1.59}, "birefringence_at_long_wavelengths": 0.038, "birefringence_at_589_nm": 0.04, "abbe_number": 64, "onset_of_direct_absorption_at_1_per_μm_eV": 5.38, "onset_above_band_gap_eV": 0.32, "onset_of_direct_absorption_at_10_per_μm_eV": 7.03, "direct_absorption_at_589_nm_per_μm": 0, "efficiency_of_an_ideal_solar_cell_0.5_μm_thick_by_direct_absorption_percent": 0.0}, "ground_state": {"method": "r²SCAN+U", "program": "dft", "energy_above_hull_meV_per_atom": 16, "magnetic_order": "antiferromagnetic"}, "notes_on_the_results": {"notes": ["Every transition is moved up by 1.14 eV, which makes the least direct gap 5.14 eV, as in HSE06. The band gap in HSE06 is 5.05 eV, and without phonons nothing is absorbed between the two.", "The transition across r²SCAN+U's least direct gap, at the zone-boundary point k = (0.5, 0.5, 0), is forbidden or nearly so: its Kane energy 2|p|²/m is under 0.01 eV. No transition at that point up to 3.0 eV higher has a mean Kane energy of 1 eV.", "Some polarisation reaches 1 per μm at 5.35 eV, and each has done so by 5.58 eV. But they don't all reach it at once until 6.35 eV. By axis, it is first reached at 5.35 eV along a, 5.58 eV along b and 5.53 eV along c.", "Up to 12 eV, the mean ε₂, smoothed by 0.1 eV, has a peak of 0.31 at 5.8 eV."]}, "run_times": {"this_property": ["HSE06 single point (20 atoms, 32 k-points, spin-polarised): 56 s on 16 vCPUs (Intel Xeon).", "r²SCAN+U single point with independent-particle optics (20 atoms, 192 k-points, 96-point k-mesh for the optics, 129 bands, k·p interpolation between the k-points, spin-polarised): 74 s on 16 vCPUs (Intel Xeon).", "r²SCAN+U single point with independent-particle optics (20 atoms, 192 k-points, 1 k-point for the optics, 44 empty bands, spin-polarised): 60 s on 16 vCPUs (Intel Xeon).", "Together these used 51 vCPU-minutes."]}}